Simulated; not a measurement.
{"formula": "Fe2P", "space_group": "P-62m", "property": "relaxed structure and ground state", "method": {"name": "PBE+D3", "program": "dft", "in_general": "The crystal is relaxed with density functional theory in a plane-wave PAW code, using PBE+D3, with spin. That is PBE, a GGA functional, with the D3(BJ) correction for dispersion forces. DFT starts from a learned potential's guess (PET-MAD or PET-OMat) where that lies near the starting structure, and from the starting structure too where the guess goes far. A few collinear magnetic orders are tried wherever a moment survives, and the relaxation keeps the starting symmetry unless such an order lowers it. All this is at 0 K, for perfectly ordered crystals, without zero-point energy, spin–orbit coupling or a Hubbard U."}, "structure": {"cell": {"a": 5.74, "c": 3.396}, "sites": [["Fe", "3f", 0.41, 0, 0], ["Fe", "3g", 0.7429, 0, 0.5], ["P", "1a", 0, 0, 0], ["P", "2d", "1/3", "2/3", 0.5]], "relaxed_in": "PBE+D3", "starting_structure": "a measured one from the Crystallography Open Database", "before_relaxation": {"space_group": "P-62m", "cell": {"a": 5.868, "c": 3.458}, "sites": [["Fe", "3f", 0.404, 0, 0], ["Fe", "3g", 0.745, 0, 0.5], ["P", "1a", 0, 0, 0], ["P", "2d", "1/3", "2/3", 0.5]]}}, "values": {"volume_Å3_per_atom": 10.76, "density_g_per_cm3": 7.34, "formation_energy_eV_per_atom": -0.562, "band_gap_eV": 0.0, "magnetic_order": "ferromagnetic", "net_spin_moment_μB_per_formula_unit": 2.86, "largest_atomic_spin_moment_μB": 2.11}, "measured": ["Measured at 295 K: a = 5.868 Å and c = 3.458 Å (Fujii et al., Journal of the Physical Society of Japan, 1979; COD 9012615). The relaxed volume is 6.0% smaller. In the measured cell, the relaxed fractional coordinates put every atom within 0.04 Å of its measured place."], "notes_on_the_results": {"notes": ["Relaxed Fe₂P: space group P-62m, 9 atoms in the primitive cell, 10.76 Å³ per atom, 7.34 g/cm³", "Neighbours: Fe1 has 5 P (1 at 2.35 and 4 at 2.43 Å) and 6 Fe (2 at 2.56 and 4 at 2.67 Å). Fe2 has 4 P (2 at 2.17 and 2 at 2.25 Å) and 8 Fe (4 at 2.56 and 4 at 2.67 Å) [FeP₄ tetrahedron, angles 98 to 115°]. P1 has 9 Fe (6 at 2.25 and 3 at 2.35 Å) [PFe₉ tricapped trigonal prism]. P2 has 9 Fe (3 at 2.17 and 6 at 2.43 Å) [PFe₉ tricapped trigonal prism].", "Formation energy: −0.562 eV per atom, from ferromagnetic bcc Fe (space group Im-3m) and black P (space group Cmce; measured enthalpies usually start from red P or else from white P, which lies higher).", "Magnetism: undecided, since the lowest states are too close to rank with confidence. One has opposed spins and no net moment, and the results here are for another, which is ferromagnetic, with a net moment of 2.86 μB per formula unit (μ₀M = 1.030 T). The moments within atomic spheres, whose radii are about 0.4 of each atom's shortest bond and so grow with it, are Fe1 2.11, Fe2 0.79, P1 −0.04, P2 −0.05 μB.", "This is the lowest state found from 17 collinear starts. On the structure relaxed from parallel spins, rougher runs with fewer k-points give the states these energies in meV per Fe, by the share of pairs that are opposed: parallel, 0; none of Fe1–Fe1 at 3.01 Å and all at 3.40 Å (1.9 μB on only half of the Fe), +21; none of Fe1–Fe2 at 2.56 Å, none of Fe2–Fe2 at 2.56 Å, half of Fe1–Fe2 at 2.67 Å, 2/3 of Fe1–Fe1 at 3.01 Å and none at 3.40 Å (0.7 to 1.9 μB on only 5/6 of the Fe), +51. With each relaxed and with the full k-points, the best other state lies 3.7 meV per Fe higher. The list leaves out further states, from +62 up.", "Band gap (PBE+D3): none, so it is a metal. The density of states at the Fermi level, averaged over about 0.1 eV, is 1.02 per eV per atom. Its spin polarisation is 55%, in favour of the minority spin."]}, "run_times": {"this_calculation": ["PBE+D3 single point, 12 runs: from 5 s (9 atoms, 112 k-points, spin-polarised) to 38 s (9 atoms, 1,215 k-points, spin-polarised) on 4 vCPUs, summing to 4.2 min.", "PBE+D3 single point, 3 runs (18 atoms, spin-polarised): from 17 s (648 k-points) to 25 s (216 k-points, light settings) on 16 vCPUs, summing to 64 s.", "PBE+D3 relaxation, 2 runs (9 atoms, 539 k-points, 6 steps): 23 s (spin-polarised) and 23 s on 4 vCPUs (AMD EPYC).", "PBE+D3 relaxation (18 atoms, 294 k-points, spin-polarised, 6 steps): 37 s on 16 vCPUs (Intel Xeon).", "PBE+D3 single point, 7 runs (spin-polarised, light settings): from 33 s (9 atoms, 396 k-points) to 3.2 min (9 atoms, 360 k-points) on 4 vCPUs, summing to 9.8 min.", "PBE+D3 relaxation (18 atoms, 240 k-points, spin-polarised, 11 steps): 5.3 min on 16 vCPUs (Intel Xeon).", "PBE+D3 single point with band energies (9 atoms, 1,296 k-points, bands at 204 k-points, spin-polarised): 12 s on 16 vCPUs (AMD EPYC).", "s-dftd3, D3 dispersion energies at several volumes (9 atoms): 1 s on 4 vCPUs (AMD EPYC).", "Together these used 2.9 vCPU-hours."]}}